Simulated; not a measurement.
{"formula": "Pd2PtGe", "space_group": "P4/mmm", "property": "relaxed structure and formation energy", "method": {"name": "r²SCAN", "program": "our DFT code", "known_error": "On alloys and other crystals with few anions or none in our tests, it missed measured formation enthalpies by 0.05 eV per atom and volumes by 1.5% on average. Its competing phases and elements may have used any of our builds. Put on one zero, their energies agreed within 0.13 meV per atom in nine of ten, but about one magnetic run in fifty ended in another state."}, "notes": ["A learned potential took the relaxation's first steps, and DFT finished it. No distortion of lower symmetry was looked for, except any that an order of spins or orbitals brings, so the crystal may be unstable against one.", "The values with spin–orbit coupling rest on a further run, with no atom moved. All the others leave it out. In our tests on six compounds, our DFT code and VASP differed by 0.01 eV per atom on average in the coupling's effect on the formation energy.", "The hull is built from a list of measured and predicted phases of these elements, in the same method. Most of those were relaxed by a learned potential and then loosely by DFT, which in a few left the potential's cell as it was.", "In our tests the cohesive energies of 22 transition metals missed by 0.4 eV per atom on average, and a compound carries its elements' errors in proportion.", "The states at the Fermi level are averaged over about 0.1 eV.", "The formation energy is relative to fcc Pd (ferromagnetic in r²SCAN, unlike the real metal; the moments lower that metal by about 10 meV per Pd atom), fcc Pt and diamond Ge."], "values": {"formation_energy_eV_per_atom": -0.324, "energy_above_hull_meV_per_atom": 82, "cohesive_energy_eV_per_atom": 4.76, "band_gap_eV": 0.0, "states_at_fermi_level_per_eV_per_atom": 0.25, "unenhanced_sommerfeld_coefficient_mJ_per_K2_per_mol_of_atoms": 0.6, "density_g_per_cm3": 13.39, "volume_Å3_per_atom": 14.89, "magnetic_order": "none", "formation_energy_with_spin_orbit_eV_per_atom": -0.31, "band_gap_with_spin_orbit_eV": 0.0, "states_at_fermi_level_with_spin_orbit_per_eV_per_atom": 0.27, "dimensions_of_bonding": 3, "is_polar": false, "nearest_neighbours_Å": {"Pd–Pd": 2.74, "Pt–Ge": 2.74}, "neighbours": {"Pd": "4 Pd at 2.74 Å, 4 Pt at 2.77 Å and 4 Ge at 2.77 Å [cuboctahedron]", "Pt": "4 Ge at 2.74 Å and 8 Pd at 2.77 Å [cuboctahedron]", "Ge": "4 Pt at 2.74 Å and 8 Pd at 2.77 Å [cuboctahedron]"}, "shortest_distances_of_other_pairs_Å": {"Pt–Pt": 3.88, "Ge–Ge": 3.88}, "lowest_mixture_of_other_formulas": [{"formula": "Pd3Ge", "space_group": "Pnma", "share_of_atoms": 0.5, "formation_energy_eV_per_atom": -0.439, "structure_is_by_analogy": true}, {"formula": "PdPtGe", "space_group": "P-62m", "share_of_atoms": 0.375, "formation_energy_eV_per_atom": -0.497, "structure_is_from": "Alexandria"}, {"formula": "Pt", "share_of_atoms": 0.125}], "energy_above_that_mixture_meV_per_atom": 82}, "structure": {"cell": {"a": 3.877, "c": 3.964}, "sites": [["Pd", "2e", 0, 0.5, 0.5], ["Pt", "1a", 0, 0, 0], ["Ge", "1c", 0.5, 0.5, 0]], "relaxed_in": "r²SCAN", "before_relaxation": {"source": "a calculated one from the Alexandria database", "space_group": "P4/mmm", "cell": {"a": 3.921, "c": 3.983}, "sites": [["Pd", "2e", 0, 0.5, 0.5], ["Pt", "1a", 0, 0, 0], ["Ge", "1c", 0.5, 0.5, 0]]}}, "notes_on_the_results": {"notes": ["Another structure of this formula, one from Alexandria in space group Fmmm, lies 66 meV per atom below the crystal. That structure has a formation energy of −0.390 eV per atom and 15.0 Å³ per atom, and is listed with 8 atoms in its primitive cell. On its own mesh of k-points, that structure's gap is zero in r²SCAN.", "No lower state came from starting with parallel spins.", "It has no gap, as the valence and conduction bands overlap, by at least 0.50 eV.", "With spin–orbit coupling it has no gap, as the valence and conduction bands overlap by at least 0.35 eV. Without it there is none, as they overlap by at least 0.50 eV. The two overlaps come from different k-points, so a change in them needn't all be the coupling's."]}, "run_times": {"relaxation_and_ground_state": ["The learned potential PET-MAD, first guess at the structure, which DFT may not use (4 atoms): 13 s on 4 vCPUs (AMD EPYC).", "Our DFT code, r²SCAN single point, 4 runs (4 atoms): from 5 s (150 k-points, spin-polarised) to 9 s (588 k-points, spin-polarised, light settings) on 4 vCPUs, summing to 27 s.", "Our DFT code, r²SCAN relaxation (4 atoms, 588 k-points, 5 steps): 9 s on 4 vCPUs (Intel Xeon).", "Our DFT code, r²SCAN relaxation (4 atoms, 3,528 k-points, 4 steps): 8 s on 16 vCPUs (AMD EPYC).", "Our DFT code, r²SCAN single point with band energies, 2 runs (4 atoms, 686 k-points): 6 s (bands at 31 k-points) and 11 s (bands at 326 k-points) on 4 vCPUs.", "Our DFT code, r²SCAN single point with band energies (4 atoms, 686 k-points, bands at 1,011 k-points): 7 s on 16 vCPUs (AMD EPYC).", "Our DFT code, r²SCAN single point with density of states (4 atoms, 2,662 k-points): 18 s on 4 vCPUs (Intel Xeon).", "Our DFT code, r²SCAN+SOC single point with density of states (4 atoms, 2,662 k-points): 46 s on 16 vCPUs (Intel Xeon).", "Our DFT code, r²SCAN+SOC single point with band energies (4 atoms, 2,662 k-points, bands at 13 k-points): 16 s on 16 vCPUs (Intel Xeon).", "Together these used 26 vCPU-minutes."]}}